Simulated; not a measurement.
{"formula": "HfGa4Al", "space_group": "P2_1/m", "property": "orbital make-up of the electronic states", "method": {"name": "r²SCAN, with Löwdin's projections of the states", "program": "our DFT code", "known_error": "In our tests on 61 crystals, our DFT code and VASP agreed within 0.05 eV on a centre and 1 point on a share nine times in ten, but another choice of orbitals often changes a share by 10 to 60% of itself, and typically moves a centre by 0.1 eV, or by 0.3 for an early metal's d and 0.7 for a metal's p."}, "notes": ["Our DFT code projects the states on free atoms' orbitals, made orthogonal by Löwdin's method, and our own script averages over energy, so counts and shares are approximate.", "A shell's centre is the mean energy of the middle 80% of its filled states, over all its element's atoms, and its marks are the means around their 10% and 90% points. Its count includes its share of the bonds, so a formally empty shell has one too.", "Energies are from the Fermi level, and states are counted down to −17 eV. A shell may have gaps between its marks, so its centre is a mean and needn't be a level. Weight in a distant band can pull a mark far out, and the centre too.", "Densities of states are of both spins, and are converged to about 5%, except beside narrow peaks and in dips. Those at the Fermi level are averaged over about 0.1 eV, so beside a steep edge they take in its tail.", "The rest of the states lies in shells that aren't named, such as most elements' outer s, or in no orbital, as between the atoms. Most metals' empty p shells aren't projected on, so their neighbours' counts and shares take in part of that weight.", "These states are calculated without spin–orbit coupling, which would split Hf 5d."], "structure": {"cell": {"a": 5.163, "b": 5.562, "c": 7.354, "beta": 100.34}, "sites": [["Hf", "2e", 0.0853, 0.25, 0.3346], ["Ga", "2a", 0, 0, 0], ["Ga", "2e", 0.5087, 0.25, 0.0419], ["Ga", "4f", 0.3906, 0.0065, 0.6484], ["Al", "2e", 0.8685, 0.25, 0.6795]], "relaxed_in": "r²SCAN", "starting_structure": "a calculated one from the Alexandria database"}, "values": {"filled_shells": {"Hf 5d": {"electrons_per_atom": 3.4, "centre_eV": -2.52, "lower_mark_eV": -6.6, "upper_mark_eV": -0.5}, "Ga 4s": {"electrons_per_atom": 1.1, "centre_eV": -6.23, "lower_mark_eV": -10.3, "upper_mark_eV": -1.7}, "Ga 4p": {"electrons_per_atom": 2.0, "centre_eV": -4.13, "lower_mark_eV": -9.0, "upper_mark_eV": -1.0}, "Al 3p": {"electrons_per_atom": 1.9, "centre_eV": -4.26, "lower_mark_eV": -9.3, "upper_mark_eV": -1.2}}, "states_at_the_fermi_level_per_eV_per_atom": 0.3, "mean_states_per_eV_per_atom_in_ranges_from_the_fermi_level": {"−1.5 to 0 eV": 0.36, "−0.3 to 0 eV": 0.3, "0 to 0.3 eV": 0.34, "0 to 1.5 eV": 0.37}, "shares_at_the_fermi_level_percent": {"Ga 4p": 41, "Hf 5d": 31, "Ga 4s": 14, "Al 3p": 8, "the rest": 6}, "states_at_the_fermi_level_per_eV_per_atom_of_its_element": {"Hf 5d": 0.56, "Ga 4s": 0.063, "Ga 4p": 0.18, "Al 3p": 0.14}}, "ground_state": {"method": "r²SCAN", "program": "our DFT code", "energy_above_hull_meV_per_atom": 121, "magnetic_order": "none"}, "notes_on_the_results": {"notes": ["Within 1.5 eV of the Fermi level the density of states, per eV and atom and averaged over about 0.1 eV, is highest (0.50) at the lower end of that range. Within 1.5 eV of the Fermi level it is lowest (0.30) at −0.15 eV."]}, "run_times": {"this_property": ["Our DFT code, r²SCAN single point with density of states (12 atoms, 245 k-points, 1,404-point k-mesh for the density of states): 50 s on 16 vCPUs (AMD EPYC)."]}}